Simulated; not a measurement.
{"formula": "KLi2RhF6", "space_group": "C2/c", "property": "relaxed structure and formation energy", "method": {"name": "r²SCAN", "program": "dft", "known_error": "On oxides and halides in our tests, it missed measured formation enthalpies by 0.07 eV per atom and volumes by 1% on average. Its competing phases and elements may have used any of our builds. Put on one zero, their energies agreed within 0.13 meV per atom in nine of ten, but about one magnetic run in fifty ended in another state."}, "notes": ["A learned potential took the relaxation's first steps, and DFT finished it. No distortion of lower symmetry was looked for, except any that an order of spins or orbitals brings, so the crystal may be unstable against one.", "The hull is built from a list of measured and predicted phases of these elements, in the same method. Most of those were relaxed by a learned potential and then loosely by DFT, which in a few left the potential's cell as it was.", "In our tests the cohesive energies of 22 transition metals missed by 0.4 eV per atom on average, and a compound carries its elements' errors in proportion.", "A label such as F1 counts that element's sites, in the structure's order.", "The formation energy is relative to bcc K, bcc Li, fcc Rh and F₂ molecules.", "Our list of phases has no other structure of this formula, so none was compared.", "In our tests on compounds of Rh, Ir, Pd, Pt or Au with oxygen or a halogen, the gap in r²SCAN was typically 30 to 50% narrower than HSE06's, which may itself be too wide."], "structure": {"cell": {"a": 8.339, "b": 10.17, "c": 6.058, "beta": 91.79}, "sites": [["K", "4e", 0, 0.0833, 0.25], ["Li", "8f", 0.1462, 0.3976, 0.3334], ["Rh", "4e", 0, 0.7009, 0.25], ["F", "8f", 0.0634, 0.3056, 0.0667], ["F", "8f", 0.1433, 0.153, 0.6631], ["F", "8f", 0.1535, 0.4397, 0.67]], "relaxed_in": "r²SCAN", "before_relaxation": {"source": "a calculated one from the Alexandria database", "space_group": "C2/c", "cell": {"a": 8.549, "b": 10.33, "c": 6.167, "beta": 91.14}, "sites": [["K", "4e", 0, 0.0841, 0.25], ["Li", "8f", 0.1459, 0.398, 0.3356], ["Rh", "4e", 0, 0.7021, 0.25], ["F", "8f", 0.0604, 0.3053, 0.0656], ["F", "8f", 0.1427, 0.1512, 0.6648], ["F", "8f", 0.1528, 0.4387, 0.6706]]}}, "values": {"formation_energy_eV_per_atom": -2.607, "energy_above_hull_meV_per_atom": 60, "cohesive_energy_eV_per_atom": 4.08, "band_gap_eV": 2.64, "gap_is_direct": false, "least_direct_gap_eV": 2.69, "density_g_per_cm3": 3.49, "volume_Å3_per_atom": 12.84, "magnetic_order": "none", "dimensions_of_bonding": 3, "is_polar": false, "nearest_neighbours_Å": {"Li–F": 1.83, "Rh–F": 1.97, "K–F": 2.58}, "neighbours": {"K": "8 F at 2.58 to 2.92 Å", "Li": "5 F at 1.83 to 2.09 Å", "Rh": "6 F (2 at 1.97 and 4 at 1.99 Å) [RhF₆ octahedron, angles 83 to 98°]", "F1": "2 Li at 1.97 and 2.09 Å, 1 Rh at 1.97 Å and 1 K at 2.58 Å", "F2": "1 Li at 1.83 Å, 1 Rh at 1.99 Å and 2 K at 2.74 and 2.83 Å", "F3": "2 Li at 1.93 and 2.08 Å, 1 Rh at 1.99 Å and 1 K at 2.92 Å"}, "shortest_distances_of_other_pairs_Å": {"Li–Li": 2.61, "Li–Rh": 3.01, "K–Li": 3.45, "K–K": 3.47, "K–Rh": 3.74}, "lowest_mixture_of_other_formulas": [{"formula": "Li3RhF6", "space_group": "P-3c1", "share_of_atoms": 0.5, "formation_energy_eV_per_atom": -2.652, "structure_is_by_analogy": true}, {"formula": "K2LiRhF6", "space_group": "Fm-3m", "share_of_atoms": 0.5, "formation_energy_eV_per_atom": -2.682, "structure_is_from": "the Materials Project"}], "energy_above_that_mixture_meV_per_atom": 60}, "notes_on_the_results": {"notes": ["Through its 5 F, Li shares edges with 1 Li and 1 Rh, and corners with 2 Li (Li–F–Li 133°) and 3 Rh. Through its 6 F, Rh shares edges with 2 Li, and corners with 6 Li. That count leaves out K.", "No moments survive from a start with parallel spins.", "The band gap is indirect, from the zone-boundary point k = (0, 1, 0) to Γ. The least direct gap lies at a point near k = (0.08, 0, 0.19). Here k is in the reciprocal axes of the conventional cell."]}, "run_times": {"relaxation_and_ground_state": ["The learned potential PET-MAD, first guess at the structure, which DFT may not use (20 atoms): 12 s on 4 vCPUs (AMD EPYC).", "r²SCAN single point (20 atoms, 36 k-points, spin-polarised): 17 s on 4 vCPUs (Intel Xeon).", "r²SCAN single point (20 atoms, 150 k-points): 11 s on 16 vCPUs (Intel Xeon).", "r²SCAN relaxation (20 atoms, 36 k-points, 6 steps): 12 s on 16 vCPUs (Intel Xeon).", "r²SCAN single point with band energies (20 atoms, 36 k-points, bands at 91 k-points): 5 s on 16 vCPUs (AMD EPYC).", "r²SCAN single point with band energies, 2 runs (20 atoms, 36 k-points): 17 s (bands at 10 k-points) and 22 s (bands at 29 k-points) on 4 vCPUs (Intel Xeon).", "Together these used 12 vCPU-minutes."]}}